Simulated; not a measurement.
{"formula": "CaIrPtGe2", "space_group": "P4/nmm", "property": "electric field gradients and quadrupole couplings", "method": {"name": "r²SCAN", "program": "dft", "known_error": "These runs use's own PAW data, which differ from the ground state's."}, "notes": ["The gradients are for atoms at rest. Vzz is the tensor's principal value of largest size. A coupling is the size of eQVzz/h, for the isotope's tabulated quadrupole moment Q (Stone, IAEA, INDC(NDS)-0833, 2021). A site's number counts its element's sites in the structure's order.", "Spin–orbit coupling is left out, which can move the gradients at and beside Ir and Pt. In our tests it moved some heavy elements' by next to nothing, and Bi's in Bi₂Se₃ by over half.", "We haven't compared a gradient at Pt with measurement, so the known error doesn't cover it."], "caution": "Some of these results are doubtful; see the notes after them.", "structure": {"origin_choice": 2, "cell": {"a": 4.203, "c": 10.346}, "sites": [["Ca", "2c", 0.25, 0.25, 0.2473], ["Ir", "2a", 0.75, 0.25, 0], ["Pt", "2c", 0.25, 0.25, 0.6327], ["Ge", "2b", 0.75, 0.25, 0.5], ["Ge", "2c", 0.25, 0.25, 0.8739]], "relaxed_in": "r²SCAN", "starting_structure": "a guess, made by putting other elements into another crystal's structure, and relaxing or resizing it with learned potentials"}, "values": {"sites": {"Ca": {"Vzz_1e21_V_per_m2": 0.42, "asymmetry": 0.0, "isotope": "43Ca", "quadrupole_coupling_size_MHz": 0.413, "highest_NQR_line_MHz": 0.089}, "Ir": {"Vzz_1e21_V_per_m2": 12.1, "asymmetry": 0.0, "Vzz_axis": "along c", "isotope": "191Ir", "quadrupole_coupling_size_MHz": 239, "highest_NQR_line_MHz": 119}, "Pt": {"Vzz_1e21_V_per_m2": -11.4, "asymmetry": 0.0}, "Ge1": {"Vzz_1e21_V_per_m2": -8.46, "asymmetry": 0.0, "isotope": "73Ge", "quadrupole_coupling_size_MHz": 40.1, "highest_NQR_line_MHz": 6.68}, "Ge2": {"Vzz_1e21_V_per_m2": -3.08, "asymmetry": 0.0, "isotope": "73Ge", "quadrupole_coupling_size_MHz": 14.6, "highest_NQR_line_MHz": 2.43}}}, "ground_state": {"method": "r²SCAN", "program": "dft", "energy_above_hull_meV_per_atom": 0, "magnetic_order": "none"}, "notes_on_the_results": {"notes": ["By Löwdin's projections in the DFT code, Ir's d orbitals hold 8.12 electrons, and dxy + dx²−y² − (dxz + dyz)/2 − dz² is −0.23, with z along the axis of Vzz. These counts move charge from anions to cations, so they compare only between sites with like neighbours, and to about 0.03 electron. A positive imbalance makes Vzz more positive, but uneven p orbitals, which aren't counted, often outweigh it.", "The gradient at Pt is what is left of large parts that cancel.", "The gradient at Ir is less sure than the known error says.", "At Ca, Pt, Ge1 and Ge2, a coarser mesh of k-points may change the gradient by up to a quarter, or by 0.04 × 10²¹ V/m² where it is small."]}, "run_times": {"this_property": ["r²SCAN single point with electric field gradients (10 atoms, 2,250 k-points): 86 s on 4 vCPUs (Intel Xeon).", "r²SCAN single point with electric field gradients on a coarser k-mesh as a check (10 atoms, 968 k-points): 62 s on 4 vCPUs (Intel Xeon).", "r²SCAN single point (10 atoms, 486 k-points): 27 s on 4 vCPUs (AMD EPYC).", "Together these used 12 vCPU-minutes."]}}